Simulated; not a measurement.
{"formula": "SrRuF5", "space_group": "C2/c", "property": "altermagnetism and spin splitting", "method": {"name": "r²SCAN", "program": "dft", "known_error": "Its classing of a given order agreed with a second analysis for all 137 antiferromagnets in our tests, and r²SCAN overstated the largest splitting by 40% in the one metal that we set against photoemission (Yang et al., arXiv:2405.12575)."}, "notes": ["These values belong to the calculated collinear order, which may well not be the real one, and another order would have others.", "The remaining notes are on the crystal's structure and ground state.", "r²SCAN can choose the wrong magnetic order, or give one to a crystal that really has none."], "caution": "Some of these results are doubtful; see the notes after them.", "structure": {"cell": {"a": 9.497, "b": 6.801, "c": 7.944, "beta": 114.76}, "sites": [["Sr", "4e", 0, 0.4532, 0.25], ["Ru", "4a", 0, 0, 0], ["F", "4e", 0, 0.0842, 0.25], ["F", "8f", 0.0108, 0.2898, 0.9712], ["F", "8f", 0.2261, 0.0187, 0.6158]], "relaxed_in": "r²SCAN", "starting_structure": "a calculated one from the Alexandria database"}, "values": {"is_altermagnet": true, "largest_spin_moment_within_a_sphere_μB": 0.63, "wave_type": "d", "mean_splitting_in_the_top_1_eV_of_filled_states_eV": 0.003, "mean_splitting_in_the_bottom_1_eV_of_empty_states_eV": 0.015, "largest_splitting_in_those_filled_states_eV": 0.01, "is_clearly_below_other_sorts_of_order": false, "best_other_order_less_best_altermagnet_meV_per_magnetic_atom": -0.1}, "ground_state": {"method": "r²SCAN", "program": "dft", "energy_above_hull_meV_per_atom": 51, "magnetic_order": "antiferromagnetic"}, "notes_on_the_results": {"notes": ["In the calculated order, spins are opposed in all of the Ru–Ru pairs at 3.97 Å. The real crystal's pattern can be another.", "It is an altermagnet, of d-wave type. No translation or inversion takes one spin's atoms to the other's, but a twofold rotation does. So the two spins' bands are split, with a sign that changes across two surfaces through Γ. Of the orders that were searched, the best that isn't an altermagnet lies within 1 meV per Ru of it, which is too close to rank. That compares the best order of each sort on the structure and k-points of the search's rougher runs, and so leaves out what each gains by relaxing. The two oppose about the same shares of the near pairs of spins, so a list of orders by those shares may show them as one. An order that alternates from cell to cell is no altermagnet. For each of the 5 distinct ways to double the cell, the one that is most like this order was also run, with no atom moved from this order's own relaxed structure. The lowest of those, which alternates across the (100) planes, lies within 1 meV per Ru of it, which is too close to rank. The energy that is given for the best other order counts the lowest of the doubled cells too.", "The splittings leave out spin–orbit coupling, and are between each band and the same band of the other spin at its k-point. A mean splitting is over a mesh of 1,009 k-points that is skewed to keep off the planes where symmetry allows no splitting. The largest splitting found in the top 1 eV of the filled states is 0.010 eV, between −0.63 and −0.62 eV from the valence top, at a point near k = (0.44, 0.44, 0.22). Bands are paired in order of energy, which understates a splitting where they cross. Here k is in the reciprocal axes of the conventional cell.", "The remaining notes are on the crystal's structure and ground state.", "Without a U, the gap in r²SCAN of a compound with moments on an open d shell can be several times too narrow.", "The ground state leaves out spin–orbit coupling, which is strong on Ru, and can change or remove the moments, and with them the order and any gap."]}, "run_times": {"this_property": ["r²SCAN single point with band energies (14 atoms, 189 k-points, bands at 504 k-points, spin-polarised): 70 s on 16 vCPUs (AMD EPYC).", "r²SCAN single point, 6 runs (spin-polarised): from 17 s (14 atoms, 96 k-points) to 38 s (28 atoms, 48 k-points) on 16 vCPUs (AMD EPYC), summing to 2.6 min.", "Together these used 60 vCPU-minutes."]}}